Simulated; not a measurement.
{"step": "Al(N(CH3)2)2* → Al(N(CH3)2)* + N(CH3)2*", "face": "Al₃Ti(110)", "about": "Part of a network of reactions for the thermal atomic layer deposition of Al3Ti on itself. The slab was cut from the crystal at rev-vdW-DF2's lattice (a = 3.833, c = 8.610 Å), and is 8.1 Å thick, with its lowest 57% of atoms held and Al outermost. In rev-vdW-DF2 it had the lowest surface energy of 23 endings of 9 low-index faces that aren't polar, each in its smallest cell, at chemical potentials midway between those of the film's equilibria with its two neighbouring solids. In rev-vdW-DF2's tests of this slab with Cl, CO and an adatom, a finer k-mesh than the energies' moved an energy of adsorption by up to 0.03 eV (1.9%), a wider cell (where the site was the same) by 0.007 eV (0.5%), and more held layers by 0.07 eV (4.5%), where the percentages are of those energies' mean size.", "method": "Plane-wave PAW DFT in our DFT code. rev-vdW-DF2 made the structures and vibrations, from starts that learned potentials proposed, and r²SCAN+rVV10, optB88-vdW and RPBE are single points on those structures. optB88-vdW is close kin to rev-vdW-DF2, so their agreement shows little, and RPBE has no dispersion, so it binds large fragments too weakly. A star marks what is adsorbed. Each fragment is alone in its cell on a clean face, where a film that grows is crowded and rough. Energies are electronic, with no zero-point energy unless they say so. The slab is Al66Ti18, with its lowest 48 atoms held, in a cell of 1.40 nm² by 25 Å, with a dipole correction. Its k-mesh is 2×2 shifted for structures and 3×3 shifted for energies, which are extrapolated from a Gaussian smearing of 0.2 eV. Each energy had a search for lower electronic states. rev-vdW-DF2's also tested for a magnet, and the other methods have spin only where it found one. Wavenumbers are with the slab held still, so by the reduced mass the stretch of a bond to one of its atoms is too low, by up to about half where that atom is much the lighter. Reactants and products are each at their lowest found, and apart, from runs that aren't among those timed here. Atoms count as bonded within 1.22 times the sum of their covalent radii plus 0.1 Å, and hollows of different stacking aren't told apart.", "search": "The learned potential PET-MAD began 18 scans and 40 guesses with the bonds half made, and refined the lowest, which it also tried at 24 other places. Another learned potential climbed from 32 copies of the lowest tops. DFT tried 3 of the lowest paths, and a lower one may exist. Moves between sites and conformers are taken to be faster than the step. One calculator jumped between all these structures, which is the likely cause of any warning on its trajectory's energy.", "known_errors": ["Against 15 barriers of small molecules on Ru, Rh, Ir and NiAl, derived from measurements (three are those of functionals that match molecular beams, one of them RPBE), the mean absolute error was 0.41 eV (46% of the mean size) in rev-vdW-DF2, 0.50 (55%) in r²SCAN+rVV10, 0.35 (39%) in optB88-vdW and 0.16 (18%) in RPBE. On average rev-vdW-DF2 put the 7 from the gas 0.56 eV (77%) too low, the 5 splittings on the surface 0.29 eV (31%) too low and the 3 recombinations 0.28 eV (22%) too high. In rev-vdW-DF2, 29 differences between them of over 0.2 eV (0.87 on average) were 58% off, and 86% had the right sign. So rev-vdW-DF2 missed our pass mark (0.2 eV and 25%, with differences under 50% off and 85% right in sign). RPBE met it. Trends between faces are barely tested. No measured case had a halogen, a precursor or a large ligand, or was on Mo or a silicide.", "In all 26 whole reactions that were checked against tabulated enthalpies (of metal halides, carbonyls and RuO₄), all four methods put the way from the gaseous precursor to the film too far uphill, by a mean 1.6 to 1.9 eV a molecule (47% to 57% of the mean size). Their spread doesn't show this error, and how it's shared among the steps is unknown.", "A random 162 steps were searched again on PET-MAD alone, about three times as hard and from another seed. In rev-vdW-DF2 its top was over 0.1 eV lower (about 14% of a typical barrier) in 24, and that much higher in 11. Only 10 of the lower ones were converged saddles that lead to the products, and those were at most 0.5 eV lower.", "As a test of the program alone, VASP made r²SCAN+rVV10 single points on the same structures for 1099 steps of smaller fragments without spin. Its barriers differed from our DFT code's by a mean 0.004 eV (0.6% of their mean size), and by at most 0.03."], "outcome": "The top is a saddle that was converged on DFT's forces, with a negative curvature along its mode. DFT relaxations from its two sides gave the structures before and after it. Those could stop at 0.05 eV/Å, so either may be a shelf and no true minimum.", "top_above_the_reactants_eV": {"rev-vdW-DF2": 1.16, "r²SCAN+rVV10": 1.28, "optB88-vdW": 1.17, "RPBE": 1.12, "range": "0.16 eV, 14% of their mean size (0.12 eV without RPBE)"}, "reaction_energy_eV": {"rev-vdW-DF2": 0.6, "r²SCAN+rVV10": 0.65, "optB88-vdW": 0.63, "RPBE": 0.62, "range": "0.05 eV, 8% of their mean size (0.05 eV without RPBE)", "signs": "agree"}, "rates": {"about": "By transition-state theory, at kT/h over the highest in free energy of the top and the two sides, with no tunnelling, diffusion or count of equivalent paths. Where two fragments meet, a constant is per site, and is to be multiplied by both coverages. The adsorbate's atoms vibrate harmonically on a rigid slab, with imaginary modes and those under 50 cm⁻¹ raised to that, which understates the entropy of what is loosely bound.", "°C": [200, 300, 400], "forward": {"rev-vdW-DF2_zero_point_change_to_the_top_eV": -0.06, "rev-vdW-DF2_prefactor_over_the_top_at_300_°C_per_s": "3.9e+13", "log10_rate_constant_per_s": {"rev-vdW-DF2": [1.7, 3.9, 5.4], "r²SCAN+rVV10": [0.4, 2.8, 4.4], "optB88-vdW": [1.7, 3.8, 5.3], "RPBE": [2.2, 4.2, 5.7], "range": [1.8, 1.4, 1.3], "range_without_RPBE": [1.3, 1.1, 1.0]}}, "backward": {"rev-vdW-DF2_zero_point_change_to_the_top_eV": -0.05, "rev-vdW-DF2_prefactor_over_the_top_at_300_°C_per_s": "2.8e+13", "log10_rate_constant_per_s": {"rev-vdW-DF2": [8.0, 9.0, 9.7], "r²SCAN+rVV10": [7.2, 8.3, 9.1], "optB88-vdW": [8.2, 9.1, 9.8], "RPBE": [8.6, 9.5, 10.1], "range": [1.4, 1.2, 1.0], "range_without_RPBE": [1.0, 0.8, 0.7]}}}, "in_rev-vdW-DF2": {"apart": {"Al(N(CH3)2)2*": "Al to 4 Al and 1 Ti; N to 1 Al (×2)", "Al(N(CH3)2)*": "Al to 4 Al and 1 Ti; N to 1 Al", "N(CH3)2*": "N to 2 Al"}, "along_the_path": {"before": {"eV_against_the_top_on_the_structures_mesh": -1.16, "parting_Al1–N6_Å": 1.95, "bonded": "Al to 4 Al and 1 Ti; N to 1 Al (×2)"}, "top": {"eV_against_the_top_on_the_structures_mesh": 0.0, "parting_Al1–N6_Å": 3.14, "bonded": "Al to 4 Al and 1 Ti; N to 1 Al (×2)"}, "after": {"eV_against_the_top_on_the_structures_mesh": -0.59, "parting_Al1–N6_Å": 3.86, "bonded": "Al to 5 Al and 1 Ti; N to 2 Al; N to 1 Al"}}, "at_the_top": {"bonds_to_the_slab_Å": {"Al1–Ti(s)": [2.52], "Al1–Al(s)": [2.65, 2.67, 2.98, 3.06], "N6–Al(s)": [1.88], "N15–Al(s)": [2.14]}, "own_bonds_Å": {"C2–N6": 1.45, "N6–C7": 1.45, "Al1–N15": 1.93, "C11–N15": 1.48, "N15–C16": 1.48}, "bader_charge_e": -1.27, "bader_charges_e": {"Al1": 0.42, "C2": 0.33, "N6": -1.37, "C7": 0.34, "C11": 0.29, "N15": -1.5, "C16": 0.3}, "work_function_eV": {"clean": 4.3, "with_it": 3.63}, "d_band_centre_of_the_bonded_atoms_when_clean_eV": 1.23, "largest_move_of_a_slab_atom_Å": 0.22, "wavenumbers_cm-1": "156i 61 78 81 86 91 104 171 183 203 219 225 239 248 254 261 269 334 386 481 528 889 935 1021 1042 1065 1072 1098 1107 1130 1143 1208 1223 1383 1384 1404 1407 1409 1415 1418 1432 1437 1438 1453 1457 2804 2846 2856 2879 2893 2895 2947 2949 2957 2965 2973 2985", "structure_Å": "Al1 0.00 0.00 1.14; C2 -2.72 0.84 2.76; H3 -3.70 1.03 3.24; H4 -2.85 -0.03 2.09; H5 -2.02 0.57 3.58; N6 -2.26 2.00 2.01; C7 -2.17 3.18 2.85; H8 -3.15 3.41 3.34; H9 -1.43 3.04 3.66; H10 -1.88 4.06 2.26; C11 2.08 -1.15 2.82; H12 2.70 -0.49 2.19; H13 2.64 -2.08 3.00; H14 1.90 -0.66 3.79; N15 0.80 -1.44 2.14; C16 -0.04 -2.28 3.01; H17 -0.23 -1.78 3.98; H18 0.46 -3.25 3.21; H19 -1.01 -2.49 2.53; Ti(s) -0.50 -0.02 -1.34; Al(s) -1.84 -2.12 -0.09; Al(s) 0.95 2.24 0.04; Al(s) 0.97 -2.26 0.16; Al(s) -1.87 2.12 0.18"}}, "run_times": ["a search for a fragment's poses with the learned potential PET-MAD (103 atoms): 692 s on 16 vCPUs (AMD EPYC).", "a search for a step's saddles with the learned potential PET-MAD (103 atoms): 1,433 s on 16 vCPUs (AMD EPYC).", "rev-vdW-DF2 search for a saddle and its ends in our DFT code, with the learned potential PET-MAD choosing the steps, 2 runs (103 atoms): 141 to 524 s each on 16 vCPUs (AMD EPYC).", "rev-vdW-DF2 relaxation of a slab in our DFT code (84 atoms): 22 s on 16 vCPUs (AMD EPYC).", "rev-vdW-DF2 single point on a slab in our DFT code, with a search for lower electronic states, 3 runs (84 to 103 atoms): 16 to 365 s each on 16 vCPUs (AMD EPYC, Intel Xeon).", "r²SCAN+rVV10 single point on a slab in our DFT code, with a search for lower electronic states, 2 runs (84 to 103 atoms): 87 to 462 s each on 16 vCPUs (AMD EPYC, Intel Xeon).", "optB88-vdW single point on a slab in our DFT code, with a search for lower electronic states, 2 runs (84 to 103 atoms): 23 to 119 s each on 16 vCPUs (AMD EPYC, Intel Xeon).", "RPBE single point on a slab in our DFT code, with a search for lower electronic states, 2 runs (84 to 103 atoms): 21 to 34 s each on 16 vCPUs (AMD EPYC).", "searches for saddles and their ends with a learned potential, and not DFT (103 atoms): 38 s on one shared H100.", "rev-vdW-DF2 force constants of an adsorbate by finite differences in our DFT code, 4 runs (103 atoms): 285 to 624 s each on 16 vCPUs (AMD EPYC, Intel Xeon)."]}